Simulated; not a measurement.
{"formula": "YB3O6", "space_group": "Ibam", "property": "band gap under pressure", "method": {"name": "r²SCAN, from cells of slightly less and more volume with the shape and atoms relaxed, at 0 K", "program": "dft", "known_error": "In our tests of r²SCAN on nine mostly stiff crystals without moments, the gap's dE/d ln V was on average 1.0 eV from the measured one and its dE/dP 7 meV per GPa, though a soft crystal's error per GPa can be many times that."}, "notes": ["The remaining notes are on the crystal's structure and ground state.", "The gap in r²SCAN is typically 20 to 30% too narrow, by our tests."], "structure": {"cell": {"a": 6.063, "b": 8.327, "c": 7.759}, "sites": [["Y", "4a", 0, 0, 0.25], ["B", "4b", 0.5, 0, 0.25], ["B", "8j", 0.1199, 0.3142, 0], ["O", "8j", 0.0664, 0.1588, 0], ["O", "16k", 0.1529, 0.3997, 0.1519]], "relaxed_in": "r²SCAN", "starting_structure": "a calculated one from the Alexandria database"}, "values": {"gap_slope_with_pressure_meV_per_GPa": 39.9, "gap_slope_with_log_volume_eV": -5.96, "least_direct_gap_slope_with_log_volume_eV": -6.54, "hydrostatic_bulk_modulus_GPa": 149}, "ground_state": {"method": "r²SCAN", "program": "dft", "energy_above_hull_meV_per_atom": 0, "band_gap_eV": 5.64, "magnetic_order": "none"}, "notes_on_the_results": {"notes": ["With 2% less and more volume (steps of 0.02 in ln V), and the shape and atoms relaxed, the pressure changes by +3.11 and −2.86 GPa, which is a bulk modulus of 149 GPa. Each 1% of volume changes a by 0.53%, b by 0.28% and c by 0.19%.", "The r²SCAN gap changes by +118 meV when squeezed and by −121 meV when stretched, so dE/d ln V is −5.96 eV and dE/dP is 39.9 meV per GPa.", "The least direct gap changes by +129 meV when squeezed and by −133 meV when stretched, so its dE/d ln V is −6.54 eV and its dE/dP is 43.8 meV per GPa."]}, "run_times": {"this_property": ["r²SCAN relaxation in a fixed cell, 6 runs (20 atoms, 6×6×6 k-mesh): from 7 s (2 steps) to 18 s (5 steps) on 16 vCPUs (AMD EPYC), summing to 74 s.", "r²SCAN single point with band energies, 3 runs (20 atoms, 45 k-points, bands at 38 k-points): 9 to 12 s each on 4 vCPUs (AMD EPYC), summing to 33 s.", "Together these used 22 vCPU-minutes."]}}